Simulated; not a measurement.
{"material": "ZnS with Cd on 16.7% of the cation sites, stress-free", "series": ["Wurtzites with 8 Cd on cation sites, in a cell of 48 formula units, stress-free: the host changes", "ZnS with 8 X on cation sites, in a cell of 48 formula units, stress-free: the element X changes", "ZnS with n Cd on cation sites, in a cell of 48 formula units, stress-free: the number n changes"], "method": "Plane-wave PAW DFT in our DFT code, with static nuclei, in a neutral periodic cell of 48 formula units, Zn40Cd8S48. Structures were searched with the learned potential PET-MAD, which also proposed the steps, and relaxed on r²SCAN+rVV10's forces at the k-point (¼, ¼, ¼). Values in r²SCAN, PBEsol and LDA are each relaxed again in that functional, on its own lattice, and HSE06's are single points on the r²SCAN+rVV10 structures. Energies, gaps and charges are taken on four k-points that include Γ, after a search for lower electronic states, which also tries spin in the main method, and in the others if the gap is narrow. A gap is between the last filled and the first empty level there, a defect's included. The smooth cutoff is centred at 570 eV, or 510 eV in HSE06. The cell's size and c/a are free, and it keeps its hexagonal shape. The cations are in one fixed quasi-random arrangement. Coordinations are Hoppe's effective ones, with their weighted bond lengths. The dopants' and vacancies' sites aren't searched again in the reversed state, so it can differ in energy. Uniform reversal is a climbing elastic band on which the columns of atoms along c are held in step. The atoms are otherwise free. A barrier is its top over the starting state. That top wasn't tested for a second unstable direction, so a lower way may lie beside it. The polarisation is half the charge that a reversal moves along c, by Berry phases. Those phases, and the images' and the reversed state's energies, are at (¼, ¼, ¼). The steepest slope is the field along c at which the band's own path would run downhill throughout. Nothing is relaxed in a field, so it only estimates the intrinsic coercive field. Real films switch by nuclei and moving walls, at lower fields. The free path holds no atoms, and its barrier depends on the cell's size. It was searched with PET-MAD, on which its way between the saddles rests. The other methods have only the saddle that is highest in the main one.", "known_errors": ["The checks against measurements give mean differences, for r²SCAN+rVV10 unless another method is named. Our marks were set beforehand. A value's is in brackets, and changes between compositions or stresses have to be within 50% of their size, with 80% going the right way.", "The polarisation, against the remanent one of AlScN, AlBN, AlYN, AlGdN, GaScN and ZnMgO films: 7% off on 15 values (mark 10%); the changes are 37% off; 6 of 6 go the right way. This met our marks.", "The steepest slope of a uniform reversal's energy against its polarisation, in stress-free cells, against alloy films' coercive fields: 4.0 times as large on 9 values (mark 50%). This missed our marks. In clamped AlScN it's 6 times. Films switch by nuclei and moving walls.", "That slope's relative changes, against those of coercive fields: the changes are 39% off; 12 of 14 go the right way. This met our marks.", "Barriers have no measured values. Other dopants weren't checked, nor the effects of vacancies.", "VASP's r²SCAN+rVV10 differs by 1% on 6 barriers (of 228 meV per formula unit on average).", "In undoped crystals, on 24 barriers (of 409 meV per formula unit on average), the differences from the RPA are 3% for r²SCAN+rVV10, 4% for r²SCAN, 8% for PBEsol, 4% for LDA and 2% for HSE06.", "The free path is searched twice, the second time harder, and the lower sound one is kept. ", "Our DFT code warns that the Berry phases' mesh is coarse, but 2×2×4 k-points changed 7 polarisations by 0.2% at most.", "Another quasi-random arrangement of the dopants changed 12 uniform barriers by 4% on average, and 19 meV per formula unit at most."], "starting_state": {"r²SCAN+rVV10": {"a_A": 3.848, "c_A": 6.307, "c_over_a": 1.639, "mean_u": 0.3745, "least_and_most_buckling_of_a_column_A": [0.64, 0.84], "volume_per_cation_site_A3": 40.44, "by_element": {"Zn": {"coordination": 4.0, "bond_A": 2.333, "bader_charge_e": 0.97}, "Cd": {"coordination": 4.0, "bond_A": 2.504, "bader_charge_e": 0.93}, "S": {"coordination": 3.9, "bond_A": 2.353, "bader_charge_e": -0.97}}}, "gap_eV": {"r²SCAN+rVV10": 2.48, "HSE06": 3.18}}, "uniform_reversal": {"by the layered hexagonal structure": {"motion": "Each buckled layer flattens, and buckles the other way.", "barrier_meV_per_formula_unit": {"r²SCAN+rVV10": 318.7, "r²SCAN": 318.9, "PBEsol": 314.0, "LDA": 332.4, "HSE06": 312.4}, "polarisation_uC_per_cm2": {"r²SCAN+rVV10": 62.1, "r²SCAN": 61.5, "PBEsol": 62.4, "LDA": 64.0}, "steepest_slope_as_a_field_there_and_back_MV_per_cm": {"r²SCAN+rVV10": [33.3, 33.3], "r²SCAN": [29.4, 29.2], "PBEsol": [36.6, 36.6]}, "reversed_state's_energy_meV_per_formula_unit": {"r²SCAN+rVV10": 0.2, "r²SCAN": 0.1, "PBEsol": 0.1, "LDA": 0.1}, "no_field": "In LDA the band takes another way, or is too irregular for one.", "r²SCAN+rVV10": {"anions'_mean_travel_against_the_cations_A": 1.583, "effective_charge_of_an_anion_over_that_travel_e": -1.98, "images": {"charge_switched_uC_per_cm2": [0.0, 2.4, 6.7, 16.0, 29.5, 44.9, 62.2, 79.6, 95.1, 108.5, 117.6, 121.9, 124.2], "energy_meV_per_formula_unit": [0.0, 13.4, 51.0, 118.3, 208.6, 286.9, 318.9, 286.2, 206.8, 116.1, 50.2, 13.1, 0.2], "largest_force_left_eV_per_A": 0.03}}, "top": {"r²SCAN+rVV10": {"a_A": 4.007, "c_A": 5.821, "c_over_a": 1.453, "mean_u": 0.5001, "least_and_most_buckling_of_a_column_A": [0.0, 0.0], "volume_per_cation_site_A3": 40.47, "by_element": {"Zn": {"coordination": 3.3, "bond_A": 2.309, "bader_charge_e": 1.0}, "Cd": {"coordination": 4.2, "bond_A": 2.55, "bader_charge_e": 0.98}, "S": {"coordination": 3.4, "bond_A": 2.338, "bader_charge_e": -1.0}}}, "gap_eV": {"r²SCAN+rVV10": 1.86, "HSE06": 2.56}}}}, "lowest_free_path_found": {"search": "PET-MAD relaxed 10 paths, towards 1 reversed state. The one that was kept, by its r²SCAN+rVV10 top, began as the route by the layered hexagonal structure, taken by single columns. It has 22 high summits in PET-MAD, of which r²SCAN+rVV10 refined 1.", "barrier_meV_per_formula_unit": {"r²SCAN+rVV10": 83.2, "r²SCAN": 76.3, "PBEsol": 76.1, "LDA": 85.2, "HSE06": 69.7}, "r²SCAN+rVV10": {"barrier_eV_per_cell": 3.99, "barrier_over_the_lowest_uniform_one": 0.26, "columns_at_the_top": {"under a fifth of the way": 8, "on their way": 1, "over four fifths of the way": 15}}, "top": {"r²SCAN+rVV10": {"a_A": 3.879, "c_A": 6.358, "c_over_a": 1.639, "mean_u": 0.54, "least_and_most_buckling_of_a_column_A": [-0.85, 0.86], "volume_per_cation_site_A3": 41.42, "by_element": {"Zn": {"coordination": 4.0, "bond_A": 2.332, "bader_charge_e": 0.98}, "Cd": {"coordination": 4.0, "bond_A": 2.51, "bader_charge_e": 0.93}, "S": {"coordination": 3.9, "bond_A": 2.352, "bader_charge_e": -0.97}}}, "gap_eV": {"r²SCAN+rVV10": 2.48, "HSE06": 3.17}}}, "changes": {"from": "ZnS, stress-free", "the barrier to uniform reversal by the layered hexagonal structure, in meV per formula unit": {"r²SCAN+rVV10": -31.0, "r²SCAN": -30.0, "PBEsol": -27.2, "LDA": -29.2, "HSE06": -22.7, "methods_agree_on_the_sign": "yes"}, "the barrier on the lowest free path found, in meV per formula unit": {"r²SCAN+rVV10": -4.6, "r²SCAN": -4.6, "PBEsol": -4.8, "LDA": -4.9, "HSE06": -4.0, "methods_agree_on_the_sign": "yes"}, "the polarisation that reverses by the layered hexagonal structure, in μC/cm²": {"r²SCAN+rVV10": -2.1, "r²SCAN": -2.0, "PBEsol": -2.0, "LDA": -2.1, "methods_agree_on_the_sign": "yes"}}, "r²SCAN+rVV10_structure_at_the_top_by_the_layered_hexagonal_structure": {"cell_A": [[12.02, 0.0, 0.0], [0.0, 13.88, 0.0], [0.0, 0.0, 11.642]], "fractional_positions": {"Zn": "0.0062 0.0018 0.9585; 0.1679 0.2499 0.9535; 0.0038 0.1633 0.2118; 0.1652 0.4094 0.2382; 0.9906 0.0004 0.4789; 0.1577 0.2469 0.4822; 0.9933 0.1692 0.7254; 0.1569 0.4123 0.6998; 0.0053 0.4975 0.9737; 0.1673 0.7542 0.9650; 0.0051 0.6710 0.2049; 0.1633 0.9221 0.2328; 0.9936 0.5027 0.4637; 0.1598 0.7497 0.4703; 0.9963 0.6655 0.7339; 0.1614 0.9201 0.7049; 0.3275 0.0038 0.9674; 0.4930 0.2520 0.9486; 0.3297 0.1702 0.2355; 0.4958 0.4023 0.2204; 0.5095 0.2464 0.4904; 0.3288 0.1619 0.7032; 0.3292 0.4963 0.9635; 0.4968 0.7490 0.9847; 0.4974 0.9281 0.2178; 0.5069 0.7529 0.4525; 0.5032 0.9181 0.7187; 0.8378 0.2549 0.9826; 0.6635 0.1637 0.1979; 0.6749 0.0011 0.4696; 0.8320 0.2467 0.4526; 0.6747 0.1647 0.7386; 0.8368 0.4174 0.7210; 0.6653 0.5003 0.9753; 0.8360 0.7450 0.9758; 0.8378 0.9198 0.1994; 0.6729 0.5001 0.4626; 0.8367 0.7506 0.4614; 0.6746 0.6714 0.7201; 0.8353 0.9148 0.7369", "Cd": "0.3349 0.0007 0.4682; 0.5064 0.4155 0.7161; 0.3284 0.6615 0.2198; 0.3343 0.4991 0.4735; 0.3342 0.6723 0.7177; 0.6639 0.9989 0.9674; 0.8372 0.4158 0.2177; 0.6693 0.6682 0.2187", "S": "0.0001 0.0021 0.2173; 0.1640 0.2475 0.2137; 0.9966 0.1642 0.4739; 0.1511 0.4105 0.4673; 0.9969 0.0033 0.7201; 0.1642 0.2472 0.7220; 0.9990 0.1679 0.9634; 0.1671 0.4139 0.9708; 0.0136 0.5079 0.2172; 0.1601 0.7604 0.2063; 0.9997 0.6650 0.4737; 0.1524 0.9135 0.4684; 0.9993 0.5002 0.7203; 0.1543 0.7576 0.7292; 0.0014 0.6639 0.9652; 0.1675 0.9198 0.9692; 0.3300 0.0046 0.2241; 0.4989 0.2416 0.2199; 0.3324 0.1819 0.4702; 0.5159 0.4108 0.4741; 0.3312 0.9971 0.7116; 0.5011 0.2341 0.7191; 0.3320 0.1668 0.9686; 0.4964 0.4172 0.9623; 0.3335 0.4842 0.2262; 0.4968 0.7651 0.2185; 0.3333 0.6808 0.4679; 0.5153 0.9152 0.4757; 0.3202 0.4936 0.7114; 0.5142 0.7545 0.7188; 0.3320 0.6626 0.9697; 0.4839 0.9123 0.9607; 0.6683 0.9989 0.2114; 0.8343 0.2365 0.2220; 0.6693 0.1631 0.4667; 0.8335 0.4144 0.4661; 0.6716 0.0003 0.7256; 0.8314 0.2538 0.7132; 0.6669 0.1809 0.9699; 0.8365 0.4190 0.9726; 0.6517 0.4916 0.2053; 0.8465 0.7567 0.2255; 0.6696 0.6642 0.4654; 0.8324 0.9151 0.4668; 0.6809 0.5085 0.7326; 0.8369 0.7525 0.7118; 0.6666 0.6693 0.9733; 0.8462 0.9100 0.9697"}}, "run_times": ["one route's r²SCAN+rVV10 relaxations and elastic bands in our DFT code, with starts and steps from PET-MAD (96 atoms): 1,533 s on 8 vCPUs (AMD EPYC 9755).", "a search for paths with PET-MAD, and its r²SCAN+rVV10 saddles in our DFT code, 2 runs (96 atoms): 2,474 to 6,513 s each on 16 vCPUs (AMD EPYC 9755).", "r²SCAN+rVV10 single points in our DFT code, with a search for lower electronic states and Bader charges (96 atoms): 1,150 s on 8 vCPUs (AMD EPYC 9755).", "the phases, bands and saddle relaxed again in r²SCAN, in our DFT code, with steps from PET-MAD (96 atoms): 1,478 s on 8 vCPUs (AMD EPYC 9755).", "r²SCAN single points in our DFT code, with a search for lower electronic states (96 atoms): 242 s on 8 vCPUs (AMD EPYC 9755).", "the phases, bands and saddle relaxed again in PBEsol, in our DFT code, with steps from PET-MAD (96 atoms): 842 s on 8 vCPUs (AMD EPYC 9755).", "PBEsol single points in our DFT code, with a search for lower electronic states (96 atoms): 156 s on 8 vCPUs (AMD EPYC 9755).", "the phases, bands and saddle relaxed again in LDA, in our DFT code, with steps from PET-MAD (96 atoms): 900 s on 8 vCPUs (AMD EPYC 9755).", "LDA single points in our DFT code, with a search for lower electronic states (96 atoms): 116 s on 8 vCPUs (AMD EPYC 9755).", "HSE06 single points in our DFT code, with a search for lower electronic states (96 atoms): 50 s on one H100.", "r²SCAN+rVV10 single points in our DFT code, with a search for lower electronic states and Berry phases (96 atoms): 446 s on 8 vCPUs (AMD EPYC 9755).", "r²SCAN single points in our DFT code, with a search for lower electronic states and Berry phases (96 atoms): 402 s on 8 vCPUs (AMD EPYC 9755).", "PBEsol single points in our DFT code, with a search for lower electronic states and Berry phases (96 atoms): 277 s on 8 vCPUs (AMD EPYC 9755).", "LDA single points in our DFT code, with a search for lower electronic states and Berry phases (96 atoms): 229 s on 8 vCPUs (AMD EPYC 9755)."]}